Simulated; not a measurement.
{"formula": "BaTiO3", "space_group": "Amm2", "property": "Raman spectrum", "method": {"name": "harmonic modes at Γ, from force constants, Born charges and Raman tensors by perturbation theory in r²SCAN, with Placzek's formula for a powder's areas at 532 nm and 300 K, off resonance", "program": "The DFT code, with our own scripts for the modes, their symmetries and their areas", "known_error": "In our tests on 40 insulators, half of 110 measured Raman lines were met within 1.4%, and nine in ten within 7%; none of those crystals had an imaginary mode at Γ."}, "notes": ["Strongest means of largest area. Widths aren't calculated, and a narrow line may stand taller.", "A mode whose frequency is imaginary or zero has no Raman strength.", "Only a few kinds of bond are examined in naming a mode's motion, so it may also stretch others.", "A negative frequency is an imaginary one.", "The remaining notes are on the crystal's structure and ground state.", "The gap in r²SCAN is typically 20 to 30% too narrow, by our tests."], "caution": "Some of these results are doubtful; see the notes after them.", "values": {"lines_allowed_by_symmetry": 12, "strongest_line_cm-1": null, "strongest_line_percent_of_area": null, "strongest_line_efficiency_1e-9_per_cm_per_sr": null, "total_efficiency_1e-9_per_cm_per_sr": null, "lines": [{"frequency_cm-1": -74, "symmetry": "B1", "area_percent_of_strongest": null, "kinetic_energy_and_motion": "O 53%, Ti 47%; stretches Ti–O"}, {"frequency_cm-1": 168, "symmetry": "B2", "area_percent_of_strongest": null, "kinetic_energy_and_motion": "Ba 40%, O 40%, Ti 20%"}, {"frequency_cm-1": 171, "symmetry": "A1", "area_percent_of_strongest": null, "kinetic_energy_and_motion": "Ba 41%, O 35%, Ti 24%"}, {"frequency_cm-1": 175, "symmetry": "B1", "area_percent_of_strongest": null, "kinetic_energy_and_motion": "Ba 41%, Ti 30%, O 29%"}, {"frequency_cm-1": 281, "symmetry": "B2", "area_percent_of_strongest": null, "kinetic_energy_and_motion": "O 53%, Ti 46%; stretches Ti–O"}, {"frequency_cm-1": 291, "symmetry": "B2", "area_percent_of_strongest": null, "kinetic_energy_and_motion": "O 86%"}, {"frequency_cm-1": 304, "symmetry": "A2", "area_percent_of_strongest": null, "kinetic_energy_and_motion": "O 100%"}, {"frequency_cm-1": 308, "symmetry": "A1", "area_percent_of_strongest": null, "kinetic_energy_and_motion": "O 97%"}, {"frequency_cm-1": 328, "symmetry": "A1", "area_percent_of_strongest": null, "kinetic_energy_and_motion": "Ti 51%, O 49%; stretches Ti–O"}, {"frequency_cm-1": 471, "symmetry": "B1", "area_percent_of_strongest": null, "kinetic_energy_and_motion": "O 97%"}, {"frequency_cm-1": 484, "symmetry": "B2", "area_percent_of_strongest": null, "kinetic_energy_and_motion": "O 100%; stretches Ti–O"}, {"frequency_cm-1": 545, "symmetry": "A1", "area_percent_of_strongest": null, "kinetic_energy_and_motion": "O 99%; stretches Ti–O"}], "optical_modes_by_where_symmetry_allows_them": {"Raman": "A2", "Raman and infrared": "4A1 + 3B1 + 4B2"}, "mean_electronic_permittivity": 5.29}, "measured": ["The measured highest zone-centre phonon that isn't an LO mode is 532 cm⁻¹ (quoted by Mahmoud et al., Physical Review B, 2014).", "A measured frequency includes anharmonicity, which a harmonic one leaves out, and a mode that the measurement doesn't see can lie higher.", "Measured on BaTiO3 (P4mm): electronic permittivity 5.76 (approximate, square of visible refractive index 2.4).", "Measured on BaTiO3 (P4mm): electronic permittivity 5.8 (from n squared)."], "structure": {"cell": {"a": 3.963, "b": 5.716, "c": 5.749}, "sites": [["Ba", "2a", 0, 0, 0], ["Ti", "2b", 0.5, 0, 0.4844], ["O", "2a", 0, 0, 0.5181], ["O", "4e", 0.5, 0.243, 0.2713]], "relaxed_in": "r²SCAN", "starting_structure": "a measured one from the Crystallography Open Database"}, "ground_state": {"method": "r²SCAN", "program": "dft", "energy_above_hull_meV_per_atom": 0, "magnetic_order": "none"}, "notes_on_the_results": {"notes": ["By the unsettled areas, the line of largest area above 50 cm⁻¹, at 328 cm⁻¹ and of symmetry A1, has an efficiency of 1364 × 10⁻⁹ per cm and steradian, and 37% of the area of all the transverse lines above 50 cm⁻¹. Together, they have 3672 × 10⁻⁹ per cm and steradian.", "The line at 545 cm⁻¹ is 65% as strong as the strongest, so the calculation's error could make them change places.", "No strongest line or area counts as a value, since the structure is unstable as calculated.", "In the vibration at 328 cm⁻¹, with the largest move of an atom taken as 0.1 Å, the first-order changes of length include −0.09 to +0.11 Å for Ti–O (1.85 to 2.21 Å long, and changing most at 2.21) and −0.06 to +0.07 Å for Ba–O (2.77 to 2.98 Å long, and changing most at 2.88).", "An imaginary frequency means that in r²SCAN the crystal would distort along that vibration. Moving the atoms along the vibration at 74i cm⁻¹ would lower the space group to Cm.", "Polar modes are given at their transverse frequencies, with only the Raman area that is scattered within about 15 cm⁻¹ of those. Their longitudinal and oblique waves scatter at other frequencies, up to 720 cm⁻¹, and are left out of the lines, the total and the shares.", "Its harmonic spectrum, by frozen waves, has a mode of 74i cm⁻¹ at Γ, so the crystal may distort at 0 K, and all of this is for the undistorted structure."]}, "run_times": {"this_property": ["r²SCAN DFPT Γ-point phonons, permittivity and Born charges with their ground state (5 atoms, 128 k-points, further k-points of its own for the field's response): 18 s on 4 vCPUs (AMD EPYC).", "r²SCAN DFPT Raman tensors and χ⁽²⁾ with their ground state (5 atoms, 4×4×4 k-mesh, 576-point k-mesh for the density and further k-points of its own for the field's response): 24 s on 16 vCPUs (AMD EPYC).", "Together these used 7.6 vCPU-minutes."]}}